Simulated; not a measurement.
{"step": "N2H4* + O* → NH2NH* + OH*", "covered_by": "O*, 12 in the cell, or 8.9 a nm²", "face": "Ru(10-15)", "about": "Part of a network of reactions for the thermal atomic layer deposition of Ru on itself. The slab was cut from the crystal at rev-vdW-DF2's lattice (a = 2.711, c = 4.276 Å), and is 7.2 Å thick, with its lowest 50% of atoms held. It has narrow (0001) terraces, between steps of both close-packed sorts. In rev-vdW-DF2's tests of this slab with Cl, CO and an adatom, a finer k-mesh than the energies' moved an energy of adsorption by up to 0.01 eV (0.6%), a wider cell (where the site was the same) by 0.01 eV (0.6%), and more held layers by 0.13 eV (7.0%), where the percentages are of those energies' mean size.", "method": "Plane-wave PAW DFT in our DFT code. rev-vdW-DF2 made the structures and vibrations, from starts that learned potentials proposed, and r²SCAN+rVV10, optB88-vdW and RPBE are single points on those structures. optB88-vdW is close kin to rev-vdW-DF2, so their agreement shows little. RPBE has no dispersion, so it binds large fragments too weakly, to the slab and to each other. A star marks what is adsorbed. Energies are electronic, with no zero-point energy unless they say so. PET-MAD ran with D3 dispersion. The slab is Ru80, with its lowest 40 atoms held, in a cell of 1.35 nm² by 22.5 Å, with a dipole correction. Its k-mesh is 2×2 shifted for structures and 3×3 for energies, which are extrapolated from a Gaussian smearing of 0.2 eV. Each energy had a search for lower electronic states. rev-vdW-DF2's also tested for a magnet, and the other methods have spin only where it found one. In a bond or a structure the slab's atoms are marked (s) and the layer's (l), and z is from the slab's highest atom under the layer alone. Atoms count as bonded within 1.22 times the sum of their covalent radii plus 0.1 Å, and hollows of different stacking aren't told apart. Wavenumbers are with the slab held still, so by the reduced mass the stretch of a bond to one of its atoms is too low, by up to about half where that atom is much the lighter. The layer is held still too, so the stretch of a heavy atom's bond to one of its light atoms can be several times too low. The layer's copies are spectators, and whatever the equation names is added to them. Every structure has that same count, which stay whole on the slab but are arranged anew, and its energy is taken against the layer alone, as its own search arranged it, which needn't be the lowest way. What is added can squeeze the spectators into the rest of a small cell, which can cost more than on a wide face at this coverage. Only a metal atom that is added, bare or in a complex, may bond to spectators, and not if one of its ligands is their like. Any other bond to one counts as another species, and so as another step. Whether such a layer would form, or last at a process's temperature, isn't tested here. Each reactant and product is at its lowest found, in a cell of its own with the whole layer.", "the_layer_alone_in_rev-vdW-DF2": {"copies_by_their_bonds": {"O to 3 Ru": 8, "O to 2 Ru": 4}}, "search": "The learned potential PET-MAD began 18 scans and 40 guesses with the bonds half made, tried tops in 80 further arrangements of the spectators, and refined the lowest. DFT tried 3 of its lowest paths, and a lower one may exist. Moves between sites, of the spectators too, are taken to be faster than the step.", "known_errors": ["Against 15 barriers of small molecules on Ru, Rh, Ir and NiAl, derived from measurements (three are those of functionals that match molecular beams, one of them RPBE), the mean absolute error was 0.41 eV (46% of the mean size) in rev-vdW-DF2, 0.50 (55%) in r²SCAN+rVV10, 0.35 (39%) in optB88-vdW and 0.16 (18%) in RPBE. On average rev-vdW-DF2 put the 7 from the gas 0.56 eV (77%) too low, the 5 splittings on the surface 0.29 eV (31%) too low and the 3 recombinations 0.28 eV (22%) too high. In rev-vdW-DF2, 29 differences between them of over 0.2 eV (0.87 on average) were 58% off, and 86% had the right sign. So rev-vdW-DF2 missed our pass mark (0.2 eV and 25%, with differences under 50% off and 85% right in sign). RPBE met it. Trends between faces are barely tested. No measured case had a halogen, a precursor or a large ligand, or was on Mo or a silicide.", "That check is of clean faces. Among spectators only two values were checked, water's binding among O on Ru and CO's barrier to burning among O on Rh (with 0.44 of a layer, against the measured 0.5), and the mean absolute error was 0.18 eV (20% of the mean size) in rev-vdW-DF2, 0.33 (37%) in r²SCAN+rVV10, 0.18 (21%) in optB88-vdW and 0.27 (30%) in RPBE. These are too few for a pass.", "A lower arrangement may exist. A fragment that is no step's reactant has seldom had such a start.", "Of 161 random states and tops on covered faces, a search twice as long from another seed found one lower by over 0.1 eV for 29 (18%), by 1.12 eV at most, and only a higher one for 25. It found one for 1 of the 2 that had none.", "In 14 random cases with no spin in the narrower cells, VASP's r²SCAN+rVV10 gave the saddles' heights over their two ends within 0.008 eV of this program's on average (1.0% of their mean size), and 0.04 eV at worst."], "outcome": "The top is a saddle that was converged on DFT's forces, with a negative curvature along its mode. DFT relaxations from its two sides gave the structures before and after it. Those could stop at 0.05 eV/Å, so either may be a shelf and no true minimum.", "top_above_the_reactants_eV": {"covered": {"rev-vdW-DF2": 0.46, "r²SCAN+rVV10": 0.59, "optB88-vdW": 0.39, "RPBE": 0.38, "range": "0.21 eV, 46% of their mean size (0.20 eV without RPBE)"}, "clean": {"rev-vdW-DF2": 0.69, "r²SCAN+rVV10": 0.76, "optB88-vdW": 0.67, "RPBE": 0.89}}, "top_above_the_products_eV": {"covered": {"rev-vdW-DF2": 0.49, "r²SCAN+rVV10": 0.53, "optB88-vdW": 0.39, "RPBE": 0.54, "range": "0.15 eV, 31% of their mean size (0.14 eV without RPBE)"}, "clean": {"rev-vdW-DF2": 0.85, "r²SCAN+rVV10": 0.95, "optB88-vdW": 0.82, "RPBE": 0.96}}, "reaction_energy_eV": {"covered": {"rev-vdW-DF2": -0.03, "r²SCAN+rVV10": 0.06, "optB88-vdW": 0.0, "RPBE": -0.15, "range": "0.21 eV, of values near zero (0.09 eV without RPBE)", "signs": "differ, but only by RPBE's"}, "clean": {"rev-vdW-DF2": -0.16, "r²SCAN+rVV10": -0.18, "optB88-vdW": -0.14, "RPBE": -0.07}}, "rise_of_the_top_from_the_clean_face_eV": {"rev-vdW-DF2": 0.91, "r²SCAN+rVV10": 0.99, "optB88-vdW": 0.76, "RPBE": 1.0, "range": "0.24 eV, 26% of their mean size (0.23 eV without RPBE)", "signs": "agree"}, "rates": {"about": "By transition-state theory, at kT/h over the highest in free energy of the top and the two sides, with no tunnelling, diffusion or count of equivalent paths. Where two fragments meet, a constant is per site, and is to be multiplied by both coverages. The adsorbate's atoms vibrate harmonically on a rigid slab, with imaginary modes and those under 50 cm⁻¹ raised to that, which understates the entropy of what is loosely bound. They leave out the layer's own vibrations and the entropy of its arrangements.", "°C": [200, 300, 400], "forward": {"rev-vdW-DF2_zero_point_change_to_the_top_eV": -0.13, "rev-vdW-DF2_prefactor_over_the_top_at_300_°C_per_s": "2.5e+12", "log10_rate_constant_per_s": {"rev-vdW-DF2": [8.9, 9.5, 9.9], "r²SCAN+rVV10": [7.5, 8.3, 9.0], "optB88-vdW": [9.6, 10.1, 10.5], "RPBE": [9.7, 10.2, 10.5], "range": [2.2, 1.9, 1.5], "range_without_RPBE": [2.1, 1.8, 1.5]}}, "backward": {"rev-vdW-DF2_zero_point_change_to_the_top_eV": -0.1, "rev-vdW-DF2_prefactor_over_the_top_at_300_°C_per_s": "3.9e+12", "log10_rate_constant_per_s": {"rev-vdW-DF2": [8.5, 9.2, 9.7], "r²SCAN+rVV10": [8.1, 8.9, 9.4], "optB88-vdW": [9.5, 10.1, 10.5], "RPBE": [8.0, 8.8, 9.4], "range": [1.5, 1.3, 1.1], "range_without_RPBE": [1.4, 1.2, 1.1]}}}, "in_rev-vdW-DF2": {"apart": {"N2H4*": "N to 1 Ru (×2)", "O*": "O to 2 Ru", "NH2NH*": "N to 2 Ru; N to 1 Ru", "OH*": "O to 2 Ru"}, "along_the_path": {"before": {"eV_against_the_top_on_the_structures_mesh": -0.23, "parting_N4–H5_Å": 1.05, "forming_H5–O7_Å": 1.76, "bonded": "N to 1 Ru (×2); O to 2 Ru"}, "top": {"eV_against_the_top_on_the_structures_mesh": 0.0, "parting_N4–H5_Å": 1.4, "forming_H5–O7_Å": 1.14, "bonded": "N to 1 Ru (×2); O to 2 Ru"}, "after": {"eV_against_the_top_on_the_structures_mesh": -0.01, "parting_N4–H5_Å": 1.59, "forming_H5–O7_Å": 1.05, "bonded": "N to 1 Ru (×2); O to 2 Ru"}}, "at_the_top": {"bonds_to_the_slab_Å": {"N1–Ru(s)": [2.16], "N4–Ru(s)": [2.12], "O7–Ru(s)": [2.01, 2.02]}, "own_bonds_Å": {"N1–H2": 1.05, "N1–H3": 1.03, "N1–N4": 1.45, "N4–H6": 1.03, "H5–O7": 1.14}, "bader_charge_e": -0.51, "bader_charges_e": {"N1": -0.68, "H2": 0.46, "H3": 0.4, "N4": -0.69, "H5": 0.56, "H6": 0.38, "O7": -0.95}, "work_function_eV": {"the_layer_alone": 6.38, "with_it": 5.84}, "wavenumbers_cm-1": "584i 183 226 243 369 404 468 536 686 755 780 940 1142 1208 1252 1371 1430 1572 3035 3319 3357", "to_the_nearest_spectators_Å": ["H2–O(l) 1.95", "H6–O(l) 2.59", "N1–O(l) 2.65"], "structure_Å": "N1 0.00 0.00 1.21; H2 0.90 0.51 1.34; H3 -0.61 0.17 2.02; N4 0.24 -1.41 1.01; H5 1.63 -1.57 1.07; H6 -0.27 -1.93 1.74; O7 2.77 -1.50 1.07; Ru(s) -0.86 0.83 -0.59; Ru(s) -0.65 -1.79 -0.88; Ru(s) 3.88 -2.71 -0.11; Ru(s) 3.49 -0.05 -0.13; O(l) 2.70 1.21 1.06; O(l) -2.82 -1.93 1.30; O(l) 0.06 2.45 0.21"}}, "run_times": ["a search for a fragment's layers with the learned potential PET-MAD (112 atoms): 3,385 s on 16 vCPUs (AMD EPYC).", "anneals by molecular dynamics, and relaxations with a learned potential, and not DFT (92 atoms): 122 s on one shared H100.", "relaxations with a learned potential, and not DFT (92 atoms): 2 s on one shared H100.", "rev-vdW-DF2 relaxation of a slab in our DFT code, 5 runs (92 atoms): 61 to 129 s each on 16 vCPUs (AMD EPYC).", "rev-vdW-DF2 single point on a slab in our DFT code, with a search for lower electronic states, 3 runs (92 to 99 atoms): 49 to 1,347 s each on 16 vCPUs (AMD EPYC, Intel Xeon).", "a search for a fragment's poses with the learned potential PET-MAD (86 atoms): 300 s on 16 vCPUs (Intel Xeon).", "a search for a step's saddles with the learned potential PET-MAD, 2 runs (87 to 99 atoms): 517 to 997 s each on 16 vCPUs (AMD EPYC, Intel Xeon).", "a search for a fragment's poses among spectators with the learned potential PET-MAD (98 atoms): 305 s on 16 vCPUs (AMD EPYC).", "rev-vdW-DF2 search for a saddle and its ends in our DFT code, with the learned potential PET-MAD choosing the steps (99 atoms): 2,365 s on 16 vCPUs (Intel Xeon).", "r²SCAN+rVV10 single point on a slab in our DFT code, with a search for lower electronic states, 2 runs (92 to 99 atoms): 280 to 301 s each on 16 vCPUs (AMD EPYC, Intel Xeon).", "optB88-vdW single point on a slab in our DFT code, with a search for lower electronic states, 2 runs (92 to 99 atoms): 114 to 116 s each on 16 vCPUs (AMD EPYC, Intel Xeon).", "RPBE single point on a slab in our DFT code, with a search for lower electronic states, 2 runs (92 to 99 atoms): 50 to 83 s each on 16 vCPUs (AMD EPYC).", "rev-vdW-DF2 force constants of an adsorbate by finite differences in our DFT code, 2 runs (99 atoms): 628 to 708 s each on 16 vCPUs (Intel Xeon)."]}